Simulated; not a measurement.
{"formula": "Mn3TeS8", "space_group": "R-3m", "property": "magnetic moments under pressure", "method": {"name": "r²SCAN+rVV10, from cells of slightly less and more volume with the shape and atoms relaxed, at 0 K", "program": "dft", "known_error": "In our tests of r²SCAN on three strongly magnetic metals, the net moment's fall with pressure was within 12% of the measured one in two of them, but three times too small in YFe₂, and in 29 crystals whose d ln m/d ln V was 1 or more, another meta-GGA found no magnetic order in half, and typically differed by a factor of two in the rest."}, "notes": ["Its molecules, chains or layers are only weakly bound to one another, so the modulus, and any slope per GPa, is rough.", "The values leave out spin–orbit coupling.", "The remaining notes are on the crystal's structure and ground state.", "Without a U, r²SCAN+rVV10 can turn an insulating sulfide or selenide with moments into a metal, as r²SCAN did GaV₄S₈ in our tests, though most such metals had no gap in HSE06 either.", "r²SCAN+rVV10 can give a metal moments that are too large, or that the real one lacks, and can choose the wrong order."], "structure": {"cell": {"a": 6.928, "c": 17.266}, "sites": [["Mn", "9d", 0.5, 0, 0.5], ["Te", "3b", 0, 0, 0.5], ["S", "6c", 0, 0, 0.2423], ["S", "18h", 0.1536, 0.8464, 0.0872]], "relaxed_in": "r²SCAN+rVV10", "starting_structure": "a calculated one from the Alexandria database"}, "values": {"log_moment_slope_with_log_volume": 0.2, "hydrostatic_bulk_modulus_GPa": 30.7}, "ground_state": {"method": "r²SCAN+rVV10", "program": "dft", "energy_above_hull_meV_per_atom": 59, "magnetic_order": "ferromagnetic"}, "notes_on_the_results": {"notes": ["With 2% less and more volume (steps of 0.02 in ln V), and the shape and atoms relaxed, in the same magnetic order, the pressure changes by +0.68 and −0.55 GPa, which is a bulk modulus of 30.7 GPa. Each 1% of volume changes a by 0.12% and c by 0.75%.", "The integral of the spin density's size, which is 0.95 μB per atom, changes by −0.41% when squeezed and by +0.39% when stretched, so d ln m/d ln V is 0.20. The net moment doesn't change.", "The remaining notes are on the crystal's structure and ground state.", "The crystal's relaxation began in space group C2/m with 12 atoms in the primitive cell, and ended within 0.03 Å of the higher symmetry of space group R-3m."]}, "run_times": {"this_property": ["r²SCAN+rVV10 relaxation in a fixed cell, 9 runs (12 atoms, 7×7×7 k-mesh, spin-polarised): from 14 s (1 step) to 64 s (4 steps) on 16 vCPUs, summing to 5.7 min."]}}